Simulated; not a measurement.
{"formula": "EuAg4In8", "space_group": "I4/mmm", "property": "magnetic ground state among collinear orders", "method": {"name": "r²SCAN", "program": "dft", "known_error": "On compounds whose moments are Eu's in our tests, it told rightly whether a magnet has a net moment or is an antiferromagnet in 40 of 65, gave a net moment to 25 of the 51 antiferromagnets, and gave moments to all 6 that have no magnetic order. Its competing phases and elements may have used any of our builds. Put on one zero, their energies agreed within 0.13 meV per atom in nine of ten, but about one magnetic run in fifty ended in another state."}, "notes": ["The moments are spins alone, and a site's is that within a sphere whose radius is about 0.4 of its atom's shortest bond.", "r²SCAN puts Eu's filled 4f levels too high, which narrows the gap of a compound of divalent Eu or closes it, and its volume can be 5% too small.", "r²SCAN can choose the wrong magnetic order in a metal."], "caution": "Some of these results are doubtful; see the notes after them.", "structure": {"cell": {"a": 10.027, "c": 5.876}, "sites": [["Eu", "2a", 0, 0, 0], ["Ag", "8f", 0.25, 0.25, 0.25], ["In", "8i", 0.3459, 0, 0], ["In", "8j", 0.2845, 0.5, 0]], "relaxed_in": "r²SCAN", "starting_structure": "a calculated one from the Materials Project"}, "values": {"magnetic_order": "antiferromagnetic", "kind_of_order_is_decided_in_this_method": false, "net_moment_μB_per_formula_unit": 0.0, "site_moments_μB": {"Eu": [6.93, -6.93]}, "list_of_orders": [{"order": "the ground state's order (spins opposed in none of the Eu–Eu pairs at 5.90 Å and half at 7.67 Å)", "energy_meV_per_magnetic_atom": -4.1}, {"order": "spins opposed in all of the Eu–Eu pairs at 5.90 Å and half at 7.67 Å", "energy_meV_per_magnetic_atom": -0.9}, {"order": "spins opposed in none of the Eu–Eu pairs at 5.90 Å and all at 7.67 Å", "energy_meV_per_magnetic_atom": -0.6}, {"order": "parallel spins", "energy_meV_per_magnetic_atom": 0}]}, "measured": ["The measured magnetic order is antiferromagnetic, down to 2 K, by magnetic susceptibility, on ground single crystals (Subbarao et al., Journal of Solid State Chemistry, 2015).", "A real order can be non-collinear, or repeat over a longer distance than any of the few arrangements that are calculated."], "ground_state": {"method": "r²SCAN", "program": "dft", "energy_above_hull_meV_per_atom": 27}, "notes_on_the_results": {"notes": ["By their coarse meshes of k-points, the list's energies can be several meV off.", "The magnetic order is undecided, since the lowest states are too close to rank with confidence. One of them has a net moment of 7.0 μB per formula unit, and the values are for another. Spins are parallel out to 5.88 Å, and opposed in half of the Eu–Eu pairs at 7.67 Å and in all at 10.03 Å. The spins form alternating (110) layers, 7.1 Å apart.", "This is the lowest state found from four collinear starts. The list's distances and energies, per Eu, are from rougher runs with fewer k-points, on the structure relaxed from parallel spins. With the two compared states relaxed and with the full k-points, this state lies 3.7 meV per Eu below parallel spins."]}}